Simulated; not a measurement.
{"formula": "TlSbS2", "space_group": "P-1", "property": "effective masses", "method": {"name": "r²SCAN+rVV10 without spin–orbit coupling or phonons, as the bare bands' conductivity masses, averaged over each edge's carriers at 300 K", "program": "The DFT code and BoltzTraP2 26.3.1", "known_error": "In our tests against HSE06 with spin–orbit coupling, r²SCAN's mean masses were 8% off for the electrons of 12 semiconductors and 13% off for the holes of nine, which were mostly too light."}, "notes": ["A carrier's mass is the harmonic mean over directions.", "The distance to the next band is the least at one k-point, among the states within 0.1 eV of the edge.", "Spin–orbit coupling on its heavy atoms can change the masses markedly.", "Coordinates of k are in the reciprocal axes of the conventional cell.", "The remaining notes are on the crystal's structure and ground state.", "The gap in r²SCAN+rVV10 is typically 20 to 30% too narrow, by our tests."], "values": {"electron_mass_mₑ": 0.72, "electron_masses_by_direction_mₑ": {"at 12° from a": 0.35, "at 16° from the normal to the ac plane": 1.3, "at 3° from the normal to the ab plane": 1.7}, "electron_density_of_states_mass_mₑ": 1.7, "effective_density_of_conduction_states_at_300_K_per_cm3": 5.4e+19, "conduction_bottom_at": "near k = (−0.46, 0.06, 0.21)", "distance_to_the_next_conduction_band_eV": 0.01, "hole_mass_mₑ": 0.59, "hole_masses_by_direction_mₑ": {"at 10° from [11−1]": 0.41, "at 26° from the normal to the bc plane": 0.53, "at 13° from the normal to the ac plane": 1.3}, "hole_density_of_states_mass_mₑ": 0.95, "effective_density_of_valence_states_at_300_K_per_cm3": 2.3e+19, "valence_top_at": "near k = (−0.43, 0.15, 0.15)", "distance_to_the_next_valence_band_eV": 0.22}, "structure": {"cell": {"a": 6.148, "b": 6.319, "c": 11.78, "alpha": 101.37, "beta": 97.6, "gamma": 104.03}, "sites": [["Tl", "2i", 0.0606, 0.3087, 0.1613], ["Tl", "2i", 0.3987, 0.7169, 0.5841], ["Sb", "2i", 0.095, 0.2168, 0.6556], ["Sb", "2i", 0.468, 0.7854, 0.0939], ["S", "2i", 0.0877, 0.1824, 0.4058], ["S", "2i", 0.1271, 0.2134, 0.8803], ["S", "2i", 0.4863, 0.8125, 0.8613], ["S", "2i", 0.499, 0.7795, 0.3251]], "relaxed_in": "r²SCAN+rVV10", "starting_structure": "a measured one from the Crystallography Open Database"}, "ground_state": {"method": "r²SCAN+rVV10", "program": "dft", "energy_above_hull_meV_per_atom": 0, "magnetic_order": "none"}, "run_times": {"this_property": ["r²SCAN+rVV10 single point with band energies, 5 runs (16 atoms, 24 k-points): from 13 s (bands at 74 k-points) to 25 s (bands at 320 k-points) on 16 vCPUs (AMD EPYC), summing to 1.7 min.", "r²SCAN+rVV10 single point with band energies (16 atoms, 24 k-points, bands at 1 k-point): 13 s on 4 vCPUs (AMD EPYC).", "BoltzTraP2, band interpolation and Boltzmann transport (16 atoms, 6 bands, 555 irreducible k-points): 7 s on 4 vCPUs (AMD EPYC).", "Together these used 29 vCPU-minutes."]}}